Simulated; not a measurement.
{"formula": "HoN", "space_group": "Fm-3m", "property": "relaxed structure and ground state", "method": {"name": "LAK", "program": "VASP 6.6.1", "in_general": "The crystal is relaxed with density functional theory in VASP, a plane-wave PAW code, using LAK, a meta-GGA functional, with spin. DFT starts from a learned potential's guess (PET-MAD or PET-OMat) where that lies near the starting structure, and from the starting structure too where the guess goes far. A few collinear magnetic orders are tried wherever a moment survives, and the relaxation keeps the starting symmetry unless such an order lowers it. All this is at 0 K, for perfectly ordered crystals, without zero-point energy, spin–orbit coupling, a Hubbard U or long-range dispersion forces. VASP gives the energies, forces and stresses, and our own optimiser moves the atoms and the cell, with the stress corrected for the finite cutoff.", "caveats": ["Holding 4f in the core can leave false steps in formation energy against La and Lu, which keep it in the valence. We haven't measured them in LAK. A frozen 4f shell overstates the lanthanides' contraction. In our r²SCAN tests against measured cells, insulators' volumes were typically 2% too large with Pr or Nd and 1 to 2% too small with Dy to Tm, against 0.5% too large with Y, La or Lu.", "Our PAW files hold the 4f electrons of Ho in the core, as those of a trivalent ion, so its 4f moments and levels are left out unless a method treats that shell by name."]}, "notes": ["Ho is calculated as trivalent, with its 4f electrons held in the core, so their moment and levels are left out.", "Holding 4f in the core can leave false steps in formation energy against La and Lu, which keep it in the valence. We haven't measured them in LAK. A frozen 4f shell overstates the lanthanides' contraction. In our r²SCAN tests against measured cells, insulators' volumes were typically 2% too large with Pr or Nd and 1 to 2% too small with Dy to Tm, against 0.5% too large with Y, La or Lu."], "values": {"volume_Å3_per_atom": 14.66, "density_g_per_cm3": 10.14, "formation_energy_eV_per_atom": -1.858, "band_gap_eV": 0.68, "least_direct_gap_eV": 1.1, "magnetic_order_without_4f_moments": "none"}, "structure": {"cell": {"a": 4.895}, "sites": [["Ho", "4a", 0, 0, 0], ["N", "4b", 0.5, 0.5, 0.5]], "relaxed_in": "LAK", "starting_structure": "a measured one from the Crystallography Open Database", "before_relaxation": {"space_group": "Fm-3m", "cell": {"a": 4.87}, "sites": [["Ho", "4a", 0, 0, 0], ["N", "4b", 0.5, 0.5, 0.5]]}}, "measured": ["Measured at an unlisted temperature: a = 4.870 Å (Child et al., Physical Review 131, 922, 1963; COD 1537714). The relaxed volume is 1.6% larger."], "notes_on_the_results": {"notes": ["Relaxed HoN: space group Fm-3m, 2 atoms in the primitive cell, 14.66 Å³ per atom, 10.14 g/cm³", "Neighbours: Ho has 6 N at 2.45 Å and 12 Ho at 3.46 Å [HoN₆ octahedron]. N has 6 Ho at 2.45 Å.", "Formation energy: −1.858 eV per atom, from hcp Ho (space group P6_3/mmc, with weak ferromagnetic 5d moments in LAK) and N₂ molecules.", "Magnetism: no moments survive from a start with parallel spins. Ho's 4f moment is left out, since its 4f electrons are held in the core.", "Band gap (LAK): 0.68 eV, indirect, from Γ to X. The least direct gap is 1.10 eV, at X."]}, "run_times": {"this_calculation": ["VASP, LAK single point, 3 runs (2 atoms): from 17 s (9×9×9 k-mesh) to 20 s (12×12×12 k-mesh) on 4 vCPUs (Intel Xeon), summing to 56 s.", "The learned potential PET-OMat, finite-difference Hessian to precondition DFT's relaxation (2 atoms): 7 s on 4 vCPUs (AMD EPYC).", "VASP, LAK relaxation (2 atoms, 7×7×7 k-mesh, 3 steps): 32 s on 4 vCPUs (Intel Xeon).", "VASP, LAK single point with band energies (2 atoms, 9×9×9 k-mesh, bands at 151 k-points): 46 s on 4 vCPUs (Intel Xeon).", "Together these used 9.4 vCPU-minutes."]}}